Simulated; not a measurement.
{"formula": "EuSe2", "space_group": "I4/mcm", "property": "a lanthanide's 4f levels, the gap with them, and whether a valence holds", "method": {"name": "r²SCAN+U on the 4f shell, starting from the crystal as relaxed in r²SCAN+rVV10", "program": "our DFT code", "settings": {"U": 5, "valence": 2}, "run_in": "r²SCAN+U, with Eu²⁺ and U = 5 eV", "in_general": "The crystal is recalculated, unmoved, with U on the 4f electrons, their spins usually parallel, without spin–orbit coupling or multiplets. Gaps are mostly too narrow: at U = 5 eV, EuO gets 0.3 eV in its measured cell, against 0.9 measured (Steeneken, arXiv:1203.6771), and less if relaxed without U. Trivalent ions' 4f levels lie too low against anions' states (empty ones by 1.5–2.5 eV in four oxides), widening Ce³⁺'s gaps. Our DFT code or VASP gives the states and their weights on the 4f shell, and our own scripts steer the shell to its valence and read the levels from those weights.", "caveats": ["The ground state's runs didn't search the filling of the open d or f shell, so a state of lower energy, perhaps with a gap, may have been missed.", "The U of 5 eV was chosen here among published values, partly by the measured gaps of the lanthanides' sesquioxides, which may have included this crystal.", "With a divalent lanthanide this gap also depends on the program, since VASP's gaps at the same U were 0.3 to 0.7 eV narrower in tests."]}, "notes": ["4f levels: our DFT code calculated the crystal again in r²SCAN+U, with U − J = 5 eV on Eu's 4f electrons, which are in the valence, without spin–orbit coupling and without moving an atom. It started Eu as Eu²⁺, 4f⁷, with all 4f spins parallel."], "structure": {"cell": {"a": 6.342, "c": 7.621}, "sites": [["Eu", "4a", 0, 0, 0.25], ["Se", "8h", 0.1367, 0.6367, 0]], "relaxed_in": "r²SCAN+rVV10", "starting_structure": "a calculated one from the Alexandria database"}, "values": {"band_gap_with_the_4f_electrons_by_r²SCAN+U_in_eV": 0.23, "position_of_the_highest_filled_4f_level_by_r²SCAN+U_in_eV": -1.3, "position_of_the_lowest_empty_4f_level_by_r²SCAN+U_in_eV": 8.9, "whether_the_4f_shell_keeps_its_valence_in_r²SCAN+U": true}, "notes_on_the_results": {"notes": ["The shell keeps that count.", "The highest filled 4f level is centred 1.3 eV below the top of the filled states that are less than half 4f, and the lowest empty one 8.9 eV above that top.", "Band gap with the 4f electrons: 0.23 eV, from states that are 21% 4f to states that are 2% 4f.", "The spin moment on Eu is 6.91 μB, and the net spin moment 7.00 μB per formula unit."]}, "run_times": {"this_calculation": ["Our DFT code, r²SCAN+U ground state and band edges (6 atoms, 5×5×5 k-mesh, spin-polarised): 17 s on 16 vCPUs (AMD EPYC)."]}}